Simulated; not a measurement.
{"formula": "ZnMnRuO6", "space_group": "P4_2nm", "property": "magnetocrystalline anisotropy and orbital moments", "method": {"name": "r²SCAN with spin–orbit coupling, in the projected form, by second variation, and then self-consistently, without the spins' canting", "program": "dft", "known_error": "Our tests hardly cover such a crystal, and so don't give its error. r²SCAN has no unique form for spins that can tilt. On 60 random magnets with small cells, in the DFT code but with older PAW data and coarser k-meshes, the spin–orbit part in its multicollinear form, which we trust less, differed from the projected form's by a median of 21%, and had the other sign for 6."}, "notes": ["With 4d and 5d ions we have set three insulators against measurements, whose sizes are uncertain by a factor of two or three. For SrRu₂O₆ and NaOsO₃ r²SCAN gave the measured easy axis, but a smaller size, by up to about five times, or fifteen with canting left out. For (NH₄)₂ReF₆, with rubidium standing in for its ammonium, it gave about twice the size that a powder's susceptibility suggests, and the other sign.", "The anisotropy is for 0 K, and includes the dipolar energy. We haven't tested the orbital moments against measurements.", "An element's sites are numbered as they come in the structure.", "The remaining notes are on the crystal's structure and ground state.", "r²SCAN+U can choose the wrong magnetic order, or give one to a crystal that really has none."], "caution": "Some of these results are doubtful; see the notes after them.", "values": {"anisotropy_constant_MJ_per_m3": 0.93, "anisotropy_energy_meV_per_magnetic_atom": 0.27, "easy_axis": "c", "direction_is_clear_of_the_known_error": null, "orbital_moments_μB": {"spins along c": {"Mn": -0.014, "Ru": -0.024, "O1": -0.003, "O2": -0.003, "O3": 0.002}, "spins along a": {"Mn": -0.016, "Ru": -0.028, "O1": 0.002, "O2": 0.003, "O3": 0.005}}}, "structure": {"cell": {"a": 4.513, "c": 8.928}, "sites": [["Zn", "2a", 0, 0, 0], ["Mn", "2a", 0, 0, 0.3342], ["Ru", "2a", 0, 0, 0.6697], ["O", "4c", 0.1863, 0.1863, 0.4986], ["O", "4c", 0.2074, 0.2074, 0.8232], ["O", "4c", 0.2037, 0.2037, 0.1744]], "relaxed_in": "r²SCAN+U (U = 1.7 eV on Mn)", "starting_structure": "a calculated one from the Alexandria database"}, "ground_state": {"method": "r²SCAN+U", "program": "dft", "energy_above_hull_meV_per_atom": 73, "magnetic_order": "antiferromagnetic"}, "notes_on_the_results": {"notes": ["In the calculated order, spins are opposed in all of the Mn–Ru pairs at 2.99 Å and in half at 3.51 Å. The real crystal's pattern can be another.", "These values may be far off, even in sign, since it is an insulator whose Ru has 2 of one spin's d orbitals, and none of the other's, over 80% full.", "Spin–orbit coupling is added to the collinear state by second variation, and then self-consistently. In r²SCAN the spin moments within atomic spheres are Mn ±2.40, Ru ±0.88, O1 ±0.10, O2 ±0.13, O3 ±0.09 μB. This calculation leaves out the U, so its moments and gap differ from the ground state's. The magnetic atoms are taken to be those of Mn and Ru. Without spin–orbit coupling, and on a rough k-mesh, the gap is about 0.3 eV. With the coupling, the narrowest in the self-consistent runs is 0.21 eV.", "The easy axis comes out as c. Spins at right angles to it, along a, cost 0.265 meV per magnetic atom more, so K = 0.93 MJ/m³. In our tests on insulators semilocal functionals have missed by as much as this K, so which direction is easiest is in some doubt.", "In meV per magnetic atom, the energy along a less that along c is made of +0.266 from spin–orbit coupling in second variation, +0.002 from making it self-consistent and −0.002 from the dipolar fields between the atoms (without a sample's shape). Half the change in each element's spin–orbit energy is Zn +0.025, Mn −0.050, Ru +0.279, O −0.009. That splits what two elements cause together equally between them, and would add up to the first part if second order were exact.", "Orbital moments are means over a site's atoms, projected on orthogonalised (Löwdin) atomic orbitals, in second variation, and positive where parallel to the atom's spin.", "The dipolar part is summed over the spin density of the run without spin–orbit coupling. It leaves out each atom's field on itself, taking an atom to be all the points that lie nearest to it. With touching spheres as the atoms, it would be −0.004 meV per magnetic atom, in place of −0.002.", "In its projected form, r²SCAN sees the spin density only along the direction that is being tested, so a tilt of the spins away from that direction has no exchange field. Symmetry lets the spins cant when they lie along some of these directions. The projected form leaves out the energy of that canting, which can exceed the whole anisotropy, and reverse its sign. Second variation in the multicollinear form, which includes canting but can also give an ion a false anisotropy, above all one of spin ½, would make the whole energy along a less that along c +0.375 meV per magnetic atom, in place of +0.265.", "The finest k-mesh has 600 points, with a smearing of 0.05 eV. The directions are compared by their free energies at that smearing. The PAW data and the cutoff, of 594 eV, are the defaults of the DFT code.", "The remaining notes are on the crystal's structure and ground state.", "The crystal has moments on Ru, which has no U, and in our tests on such compounds so narrow a gap in r²SCAN+U was typically a seventh of HSE06's.", "The ground state leaves out spin–orbit coupling, which is strong on Ru, and can change or remove the moments, and with them the order and any gap."]}, "run_times": {"this_property": ["r²SCAN single point (36 atoms, 75 k-points, spin-polarised): 24 s on 60 vCPUs (Intel Xeon).", "NumPy and SciPy, dipolar sum over the spin density: 11 s on 60 vCPUs (Intel Xeon).", "r²SCAN single point with force-theorem magnetic anisotropy, continued from the converged state (36 atoms, 75 k-points, 600-point k-mesh for the non-self-consistent bands, spin-polarised): 3.1 min on 60 vCPUs (Intel Xeon).", "r²SCAN+SOC single point, 2 runs (36 atoms, 600 k-points, non-collinear): 3.2 to 9.1 min each on 60 vCPUs (Intel Xeon).", "r²SCAN single point with force-theorem magnetic anisotropy (36 atoms, 75 k-points, 600-point k-mesh for the non-self-consistent bands, spin-polarised): 2.8 min on 60 vCPUs (Intel Xeon).", "Together these used 19 vCPU-hours."]}}